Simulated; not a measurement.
{"formula": "Ta2ZnAl", "space_group": "Amm2", "property": "plasma frequency and Fermi velocity", "method": {"name": "r²SCAN", "program": "The DFT code and BoltzTraP2 26.3.1", "known_error": "In our tests on 28 metals, its plasma frequencies missed the measured ones by 13% in the median and were mostly too high, most of all in the magnets Fe and FeSn, at 1.7 and 2.6 times the measured."}, "notes": ["BoltzTraP2 interpolated the bands from 509 irreducible k-points. The sums over the Fermi surface are at 300 K, without spin–orbit coupling. The plasma frequency is Drude's, unscreened. All electrons are taken to have one mean free path λ, which isn't calculated. Correlations that make electrons heavier are left out."], "structure": {"cell": {"a": 4.114, "b": 2.979, "c": 10.582}, "sites": [["Ta", "2a", 0, 0, 0], ["Ta", "2b", 0.5, 0, 0.3461], ["Zn", "2a", 0, 0, 0.74], ["Al", "2b", 0.5, 0, 0.608]], "relaxed_in": "r²SCAN", "starting_structure": "a calculated one from the Alexandria database"}, "values": {"plasma_frequency_eV": 3.88, "rms_fermi_velocity_1e5_m_per_s": 4.39, "resistivity_times_mean_free_path_1e-16_ohm_m2": 16.3, "lowest_plasma_frequency_eV": 2.42, "highest_plasma_frequency_eV": 5.05, "resistivity_times_mean_free_path_along_best_axis_1e-16_ohm_m2": 10.4, "resistivity_times_mean_free_path_along_worst_axis_1e-16_ohm_m2": 42.3}, "ground_state": {"method": "r²SCAN", "program": "dft", "energy_above_hull_meV_per_atom": 113, "magnetic_order": "none"}, "notes_on_the_results": {"notes": ["The plasma frequency is 5.05 eV along b, 3.70 along a and 2.42 along c, with a root mean square of 3.88. On their own k-mesh, these sums have 0.48 states per eV and atom at the Fermi level.", "The resistivity times λ is 10.4 × 10⁻¹⁶ Ω m² along b, 15.8 along a and 42.3 along c, with a harmonic mean of 16.3."]}, "run_times": {"this_property": ["r²SCAN single point with band energies, 3 runs (4 atoms, 756 k-points): from 13 s (bands at 228 k-points) to 16 s (bands at 320 k-points) on 4 vCPUs (AMD EPYC), summing to 43 s.", "BoltzTraP2, band interpolation and Boltzmann transport, 2 runs (4 atoms, 4 bands): 6 s (228 irreducible k-points) and 7 s (509 irreducible k-points) on 4 vCPUs (AMD EPYC).", "Together these used 3.7 vCPU-minutes."]}}